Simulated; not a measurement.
{"formula": "BaSn3S4", "space_group": "Pm", "property": "electronic permittivity and Born charges", "method": {"name": "HSE06 perturbation theory, with the ions held, on the structure from r²SCAN+rVV10", "program": "dft", "known_error": "In our tests of HSE06 on 19 crystals without moments, the electronic permittivity was typically 2% from the measured one, and at worst 35% too low."}, "notes": ["Those differ slightly, which adds to the error of any difference between the runs, and can by itself fail a check.", "The indices and the reflectance, at normal incidence, hold well below the gap and above the vibrations, and the polarisability is by Clausius and Mossotti's relation. A single permittivity is a mean over directions, and the single index and the reflectance follow from the mean electronic permittivity. The principal indices are listed lowest first, and the birefringence is their spread.", "Tensors have x along a and y in the plane of a and b, and a Born tensor is that of the atom at its site's listed position, with a row for each direction of the field. An element's sites are numbered in the structure's order.", "The structure's stability wasn't tested in HSE06.", "The values leave out spin–orbit coupling."], "caution": "Some of these results are doubtful; see the notes after them.", "values": {"electronic_permittivity": 9.31, "refractive_index": 3.05, "principal_refractive_indices": [2.899, 3.023, 3.222], "birefringence": 0.323, "reflectance_below_the_gap": 0.256, "electronic_polarisability_Å3_per_formula_unit": 37.0, "electronic_permittivity_tensor": [[9.04, 0, 0.25], [0, 10.4, 0], [0.25, 0, 8.5]], "born_charges_e": [{"site": "Ba", "mean": 2.93, "tensor": [[2.79, 0, 0.27], [0, 2.45, 0], [-0.05, 0, 3.54]]}, {"site": "Sn1", "mean": 3.51, "tensor": [[3.31, 0, -1.07], [0, 4.15, 0], [0.11, 0, 3.07]]}, {"site": "Sn2", "mean": 3.05, "tensor": [[2.63, 0, -0.33], [0, 3.65, 0], [-0.66, 0, 2.86]]}, {"site": "Sn3", "mean": 2.79, "tensor": [[2.3, 0, 1.07], [0, 3.48, 0], [0.43, 0, 2.61]]}, {"site": "S1", "mean": -3.14, "tensor": [[-2.85, 0, 0.27], [0, -4.01, 0], [0.27, 0, -2.55]]}, {"site": "S2", "mean": -3.29, "tensor": [[-3.4, 0, 0.61], [0, -4.14, 0], [0.45, 0, -2.33]]}, {"site": "S3", "mean": -2.84, "tensor": [[-2.37, 0, 0.01], [0, -2.05, 0], [0.25, 0, -4.11]]}, {"site": "S4", "mean": -3.01, "tensor": [[-2.39, 0, -0.84], [0, -3.53, 0], [-0.8, 0, -3.1]]}]}, "structure": {"cell": {"a": 4.485, "b": 4.088, "c": 11.506, "beta": 91.36}, "sites": [["Ba", "1a", 0, 0, 0], ["Sn", "1a", 0.2114, 0, 0.5109], ["Sn", "1b", 0.5421, 0.5, 0.7192], ["Sn", "1b", 0.7378, 0.5, 0.2432], ["S", "1a", 0.3734, 0, 0.2508], ["S", "1a", 0.92, 0, 0.7242], ["S", "1b", 0.4952, 0.5, 0.9392], ["S", "1b", 0.8496, 0.5, 0.4585]], "relaxed_in": "r²SCAN+rVV10", "starting_structure": "a calculated one from the Materials Project"}, "ground_state": {"method": "r²SCAN+rVV10", "program": "dft", "energy_above_hull_meV_per_atom": 43, "magnetic_order": "none"}, "notes_on_the_results": {"notes": ["The field's first k-mesh was too coarse, so HSE06's response is from a finer one.", "Where the gap without exact exchange is narrow or closed, as it is here, HSE06's electronic permittivity can be far off.", "The remaining notes are on the crystal's structure and ground state.", "At its size, the gap in r²SCAN+rVV10 is typically 20 to 40% too narrow, by our tests, and can be under half the real one."]}, "run_times": {"this_property": ["HSE06 single point (8 atoms, 40 k-points): 29 s on 16 vCPUs (Intel Xeon).", "HSE06 DFPT permittivity and Born charges with their ground state (8 atoms, 40 k-points): 8.3 min on 16 vCPUs (AMD EPYC).", "r²SCAN DFPT permittivity and Born charges with their ground state (8 atoms, 40 k-points): 64 s on 16 vCPUs (Intel Xeon).", "r²SCAN DFPT permittivity and Born charges with their ground state (8 atoms, 100 k-points, 440-point k-mesh for the density and further k-points of its own for the field's response): 5.1 min on 4 vCPUs (Intel Xeon Platinum 8488C).", "HSE06 DFPT permittivity and Born charges with their ground state (8 atoms, 144 k-points, further k-points of its own for the field's response): 6.0 min on 32 vCPUs (Intel Xeon).", "Together these used 6.2 vCPU-hours."]}}